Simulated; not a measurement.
{"formula": "RbCoF3", "space_group": "Pm-3m", "property": "relaxed structure and ground state", "method": {"name": "B3LYP", "program": "dft", "in_general": "The crystal is relaxed with density functional theory in a plane-wave PAW code, using B3LYP, a hybrid functional that was fitted to molecules, with a fifth of exact exchange, with spin. DFT starts from a learned potential's guess (PET-MAD or PET-OMat) where that lies near the starting structure, and from the starting structure too where the guess goes far. A few collinear magnetic orders are tried wherever a moment survives, and the relaxation keeps the starting symmetry unless such an order lowers it. All this is at 0 K, for perfectly ordered crystals, without zero-point energy, spin–orbit coupling, a Hubbard U or long-range dispersion forces. Here r²SCAN relaxes each crystal first and searches its magnetic orders. B3LYP then relaxes it again on a coarser k-mesh, and its energy is corrected to the usual mesh by the change that r²SCAN shows between the two. In HSE06, where we tested it, that leaves an error of about 2 meV per atom in an insulator, and up to 20 in a metal. Where both functionals give a crystal no moments and a gap of over 0.15 eV, and r²SCAN shows that the coarser mesh displaces its structure, that is corrected in the same way.", "caveats": ["The hcp Co that was compared keeps the crystal's symmetry. In our tests in HSE06, a state of its d orbitals with lower symmetry lay up to 0.11 eV per atom below that, though still above fcc Co."]}, "notes": ["The hcp Co that was compared keeps the crystal's symmetry. In our tests in HSE06, a state of its d orbitals with lower symmetry lay up to 0.11 eV per atom below that, though still above fcc Co."], "caution": "Some of these results are doubtful; see the notes after them.", "structure": {"cell": {"a": 4.177}, "sites": [["Rb", "1a", 0, 0, 0], ["Co", "1b", 0.5, 0.5, 0.5], ["F", "3c", 0, 0.5, 0.5]], "relaxed_in": "B3LYP", "starting_structure": "a calculated one from the Materials Cloud three-dimensional crystals database, as copied in the data set Massive Atomic Diversity", "before_relaxation": {"space_group": "Pm-3m", "cell": {"a": 4.081}, "sites": [["Rb", "1a", 0, 0, 0], ["Co", "1b", 0.5, 0.5, 0.5], ["F", "3c", 0, 0.5, 0.5]]}}, "values": {"volume_Å3_per_atom": 14.57, "density_g_per_cm3": 4.59, "formation_energy_eV_per_atom": -2.759, "band_gap_eV": 4.86, "least_direct_gap_eV": 4.87, "magnetic_order": "antiferromagnetic", "net_spin_moment_μB_per_formula_unit": 0.0, "largest_atomic_spin_moment_μB": 2.65}, "notes_on_the_results": {"notes": ["Relaxed RbCoF₃: space group Pm-3m, 5 atoms in the primitive cell, 14.57 Å³ per atom, 4.59 g/cm³", "Neighbours: Rb has 12 F at 2.95 Å [RbF₁₂ cuboctahedron]. Co has 6 F at 2.09 Å [CoF₆ octahedron]. F has 2 Co at 2.09 Å (180° apart) and 4 Rb at 2.95 Å. The shortest Rb–Co distance is 3.62 Å.", "Formation energy: −2.759 eV per atom, from bcc Rb (space group Im-3m), ferromagnetic fcc Co (space group Fm-3m; B3LYP puts this form 191 meV per atom lower than hcp Co) and F₂ molecules.", "Magnetism: undecided, since a lower state was reached whose orders weren't searched. The results here are for the lowest of those that were, which is antiferromagnetic, with no net moment. That doubt is from r²SCAN's search. Spins are opposed in all of the Co–Co pairs at 4.18 Å and in none at 5.91 Å. The spins form alternating (111) layers, 2.4 Å apart. The pairs that F bridges at over 140° are Co–F–Co at 4.18 Å (180°), all opposed. The moments within atomic spheres, whose radii are about 0.4 of each atom's shortest bond and so grow with it, are Co ±2.65 μB. This order is the lowest that a search in r²SCAN found from 18 collinear starts. When r²SCAN's parallel spins are started again from other bonds or larger moments, they lead to a lower state than before, on which B3LYP wasn't run. So a lower state may have been missed, and no energy between orders is given.", "r²SCAN had relaxed the crystal to 13.89 Å³ per atom.", "Band gap (B3LYP): 4.86 eV, indirect. The least direct gap is 4.87 eV. That is in the zone of the magnetic cell, which is twice as large as the crystal's primitive cell and folds its bands. That is from a start with the d or f orbitals filled another way, which ends 230 meV per atom below the usual start, with no atom moved. On this structure r²SCAN's gap is 1.92 eV, and direct."], "on_the_method": {"caveats": ["This order is the lowest that a search in r²SCAN found from 18 collinear starts. When r²SCAN's parallel spins are started again from other bonds or larger moments, they lead to a lower state than before, on which B3LYP wasn't run. So a lower state may have been missed, and no energy between orders is given."]}}, "run_times": {"this_calculation": ["r²SCAN single point, 21 runs (spin-polarised): from 2 s (5 atoms, 128 k-points) to 45 s (20 atoms, 64 k-points, light settings) on 4 vCPUs, summing to 5.8 min.", "r²SCAN relaxation (5 atoms, 9×9×9 k-mesh, spin-polarised, 5 steps): 33 s on 4 vCPUs (Intel Xeon).", "r²SCAN relaxation (10 atoms, 300 k-points, spin-polarised, 7 steps): 31 s on 16 vCPUs (AMD EPYC).", "r²SCAN single point, 14 runs: from 4 s (10 atoms, 98 k-points, spin-polarised, light settings) to 36 s (10 atoms, 4×4×4 k-mesh, spin-polarised) on 4 vCPUs, summing to 3.1 min.", "r²SCAN single point (10 atoms, 9×9×9 k-mesh, spin-polarised): 5 s on 16 vCPUs (AMD EPYC).", "r²SCAN relaxation, 3 runs (spin-polarised): from 7 s to 14 s (both of those: 5 atoms, 128 k-points, 5 steps) on 4 vCPUs, summing to 30 s.", "r²SCAN relaxation, 4 runs (10 atoms, spin-polarised): from 7 s (4×4×4 k-mesh, 5 steps) to 32 s (300 k-points, 2 steps) on 16 vCPUs, summing to 90 s.", "B3LYP single point, 2 runs (spin-polarised): 23 s (10 atoms, 4×4×4 k-mesh) and 25 s (5 atoms, 128 k-points) on 16 vCPUs (AMD EPYC).", "PBEsol+U single point, 6 runs (spin-polarised): from 2 s (5 atoms, 32 k-points) to 10 s (10 atoms, 16 k-points) on 4 vCPUs, summing to 44 s.", "PBEsol+U search for the lowest filling of the orbitals, 3 runs (spin-polarised, light settings): from 3 s (5 atoms, 32 k-points) to 14 s (10 atoms, 16 k-points) on 4 vCPUs, summing to 22 s.", "B3LYP single point, 4 runs (spin-polarised): from 16 s to 2.8 min (both of those: 10 atoms, 4×4×4 k-mesh) on 16 vCPUs, summing to 4.5 min.", "B3LYP relaxation, 2 runs (spin-polarised, 4 steps): 35 s (10 atoms, 4×4×4 k-mesh) and 60 s (5 atoms, 128 k-points) on 16 vCPUs.", "r²SCAN single point with band energies, 2 runs (10 atoms, 9×9×9 k-mesh, spin-polarised): 6 s (bands at 19 k-points) and 34 s (bands at 61 k-points) on 16 vCPUs (AMD EPYC).", "Together these used 3.3 vCPU-hours."]}}